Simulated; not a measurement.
{"formula": "SrF2", "space_group": "Fm-3m", "property": "the elastic constants, and the bulk, shear and Young's moduli, in a hybrid", "method": {"name": "small strains in a hybrid, starting from the crystal as relaxed in PBE0", "program": "dft", "run_in": "PBE0", "as_run": ["The DFT code strained the relaxed crystal in PBE0. Its stresses are corrected for a coarse k-mesh by runs of r²SCAN."], "in_general": "The crystal is strained slightly along each independent direction, in the hybrid that relaxed it and its own magnetic order. Each cell's atoms are relaxed on a coarse k-mesh, and r²SCAN's change of stress on a fine one corrects for that, except in a magnetic or correlated insulator, or where a strain nearly closes r²SCAN's gap. The moduli are Hill's means at 0 K. The DFT code relaxes the crystal and each strained cell's atoms, and gives the stresses. Our own scripts combine them and fit the constants."}, "notes": ["The DFT code strained the relaxed crystal in PBE0. Its stresses are corrected for a coarse k-mesh by runs of r²SCAN."], "structure": {"cell": {"a": 5.807}, "sites": [["Sr", "4a", 0, 0, 0], ["F", "8c", 0.25, 0.25, 0.25]], "relaxed_in": "PBE0", "starting_structure": "a measured one from the Crystallography Open Database"}, "values": {"bulk_modulus_in_GPa": 70, "shear_modulus_in_GPa": 35, "Young's_modulus_in_GPa": 89}, "notes_on_the_results": {"notes": ["Elastic constants in GPa (atoms relaxed under strains of about 1%): C₁₁ = 124, C₁₂ = 43.0, C₄₄ = 31.3.", "A polycrystal, by Hill's mean: bulk modulus 70.0 GPa, shear modulus 34.7 GPa, Young's modulus 89.4 GPa, Poisson's ratio 0.29.", "Held at the hybrid's lattice and not its own, and with its atoms relaxed, r²SCAN gives a bulk modulus of 71.5 GPa and a shear modulus of 35.1 GPa."]}, "run_times": {"this_calculation": ["r²SCAN relaxation in a fixed cell for the elastic constants, 3 runs (3 atoms, 7×7×7 k-mesh): from 1 s (1 step) to 4 s (3 steps) on 4 vCPUs (AMD EPYC), summing to 9 s.", "PBE0 relaxation in a fixed cell for the elastic constants, 2 runs (3 atoms, 4×4×4 k-mesh, 3 steps): 7 to 13 s each on 16 vCPUs (AMD EPYC).", "r²SCAN single point for the elastic constants, 4 runs (3 atoms): from 1 s (4×4×4 k-mesh) to 1 s (7×7×7 k-mesh) on 4 vCPUs (AMD EPYC), summing to 4 s.", "Together these used 6.2 vCPU-minutes."]}}